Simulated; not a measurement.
{"formula": "Ag4Te2S", "space_group": "C2/m", "property": "plasma frequency and Fermi velocity", "method": {"name": "r²SCAN", "program": "The DFT code and BoltzTraP2 26.3.1", "known_error": "In our tests on 28 metals, its plasma frequencies missed the measured ones by 13% in the median and were mostly too high, most of all in the magnets Fe and FeSn, at 1.7 and 2.6 times the measured."}, "notes": ["BoltzTraP2 interpolated the bands from 2528 irreducible k-points. The sums over the Fermi surface are at 300 K, without spin–orbit coupling. The plasma frequency is Drude's, unscreened. All electrons are taken to have one mean free path λ, which isn't calculated. Correlations that make electrons heavier are left out.", "The remaining notes are on the crystal's structure and ground state.", "r²SCAN puts Cu's and Ag's filled d levels too high, so such a compound's gap is typically 0.6 to 1.1 eV too narrow, and can close."], "structure": {"cell": {"a": 12.354, "b": 4.41, "c": 7.19, "beta": 123.67}, "sites": [["Ag", "4i", 0.1596, 0, 0.876], ["Ag", "4i", 0.3627, 0, 0.7986], ["Te", "4i", 0.3609, 0, 0.3931], ["S", "2a", 0, 0, 0]], "relaxed_in": "r²SCAN", "starting_structure": "a calculated one from the Alexandria database"}, "values": {"plasma_frequency_eV": 1.87, "rms_fermi_velocity_1e5_m_per_s": 4.45, "resistivity_times_mean_free_path_1e-16_ohm_m2": 66.5, "lowest_plasma_frequency_eV": 1.13, "highest_plasma_frequency_eV": 2.2, "resistivity_times_mean_free_path_along_best_axis_1e-16_ohm_m2": 51.9, "resistivity_times_mean_free_path_along_worst_axis_1e-16_ohm_m2": 147}, "ground_state": {"method": "r²SCAN", "program": "dft", "energy_above_hull_meV_per_atom": 47, "magnetic_order": "none"}, "notes_on_the_results": {"notes": ["The plasma frequency is 2.20 eV at 4° from the normal to the bc plane, 2.09 along b and 1.13 at 4° from c, with a root mean square of 1.87. On their own k-mesh, these sums have 0.16 states per eV and atom at the Fermi level.", "The resistivity times λ is 51.9 × 10⁻¹⁶ Ω m² along b, 52.4 at 6° from the normal to the bc plane and 147 at 6° from c, with a harmonic mean of 66.5."]}, "run_times": {"this_property": ["r²SCAN single point with band energies, 8 runs (7 atoms, 288 k-points): from 11 s (bands at 144 k-points) to 31 s (bands at 1,264 k-points) on 16 vCPUs (AMD EPYC), summing to 2.6 min.", "BoltzTraP2, band interpolation and Boltzmann transport, 4 runs (7 atoms, 3 bands): from 3 s (144 irreducible k-points) to 27 s (2,528 irreducible k-points) on 4 vCPUs, summing to 39 s.", "Together these used 44 vCPU-minutes."]}}